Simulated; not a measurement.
{"material": "HfO2 with Ca on 3.12% of the cation sites and compensating vacancies on 1.56% of the O sites, as a (111) film at -1% biaxial strain", "wanted": "its permittivity, stiffness and piezoelectric constants", "series": ["Fluorite oxides with 1 Ca on cation sites and 1 anion vacancy, in a cell of 32 formula units, as a (111) film at -1% strain: the host changes", "HfO2 with 1 X on cation sites and 1 anion vacancy, in a cell of 32 formula units, as a (111) film at -1% strain: the element X changes", "HfO2 with 1 Ca on cation sites and 1 anion vacancy, in a cell of 32 formula units, as a (111) film: the strain changes"], "method": "Plane-wave PAW DFT in our DFT code, at 0 K, in a neutral periodic cell of 32 formula units, Hf31CaO63, with a smooth cutoff centred at 570 eV (510 in HSE06). Structures were searched with the learned potential PET-MAD, and relaxed on the forces of r²SCAN+rVV10. The cations are in one fixed quasi-random arrangement. Vacancies and guest anions are on the lowest sites that a search of each stress-free phase found. The search for the tetragonal phase leans against forms in which Hf and Zr lose their eighth bond, so such a form can lie lower. The film is a bulk cell with no surfaces, whose plane is held at this strain from the same composition's stress-free polar phase (positive is tensile). It can stretch and shear out of that plane. The other phases are clamped to that plane, each in the lowest of the orientations that fit it best. One that wasn't found may last in an orientation that fits less well. Values in r²SCAN, PBEsol and LDA are each relaxed again in that functional, on its own lattice. Gaps are between the last filled and the first empty level on four k-points that include Γ, after a search for lower electronic states, and HSE06's are on the r²SCAN+rVV10 structures. Optical permittivities and Born charges are by perturbation theory, on k-points that our DFT code refines. The ions' harmonic response, the stiffness and the Berry phases are by finite differences on the k-point (¼, ¼, ¼).", "definitions": "Permittivities are relative and at fixed strain, stiffnesses are at fixed field, and piezoelectric constants are the proper ones. All are those of one domain, with no part from moving walls, hopping defects or a change of phase. Axes 1, 2 and 3 are x, y and z, which lie along or near each cell's a, b and c. In the polar phase a is the long axis, and c points along the polarisation as counted from the fluorite structure. The tetragonal phase has a cell like the fluorite's, and its fourfold axis is that of its largest shift, which is usually a. d33f is along the normal of the film, with the plane across it clamped. A mean is a third of the trace. Stiffnesses are the slopes of the stress in the strained state, and C13 is that of σ3. The effective polar frequency is that at which one vibration with all the Born charges' strength would give the ions' part of the permittivity. The shifts are means along axis 3, for a field or a strain along it, and linearity is tested only there. Coordinations are Hoppe's effective ones.", "known_errors": ["Mean errors of r²SCAN+rVV10 against measurements at room temperature, with marks that were set beforehand: monoclinic and polar fluorites' static permittivity, 17% on 4 values (mark 25%); bulk yttria-stabilised zirconia's static permittivity, 21% on 4 values (mark 20%) and 44% on 1 change with doping, which misses; doped tetragonal and cubic films' static permittivity, 41% on 6 values (mark 25%), which misses; yttria-stabilised zirconia's optical permittivity, 9% on 1 value (mark 10%).", "For HfO2 and its alloys alone, the sizes were off by these amounts: static permittivity −31 to +145% (8 values).", "For ZrO2 and its alloys alone, the sizes were off by these amounts: static permittivity −11 to +27% (6 values); optical permittivity +9% (1 value).", "Laboratories differ by up to about half on these permittivities. Stiffnesses, piezoelectric constants, strained films and uncompensated vacancies weren't checked against measurements.", "Against denser k-meshes, in one or two doped cells, the semilocal permittivities, stiffnesses and e33 moved by 0.2% at most, and the shears' e by under 2%, but the one k-point splits tetragonal HfO2's two equal principal values by up to 6%.", "In 16 polar cells VASP, along our DFT code's patterns of shifts, differed on average by 2.9% in the ions' part of ε33, 3.7% in e33 and 0.6% in C33.", "In 3 doped hafnias, the standard deviation between two or three quasi-random arrangements was 0 to 2% in the monoclinic phase's mean static permittivity, 1 to 5% in the polar one's, 18 to 39% in the tetragonal one's and 7 to 43% in e33.", "In 5 doped zirconias, the standard deviation between two or three quasi-random arrangements was 0 to 1% in the monoclinic phase's mean static permittivity, 1 to 10% in the polar one's, 2 to 7% in the tetragonal one's and 3 to 32% in e33."], "doubts": ["Some of these results are doubtful; see the notes after them."], "phases": {"polar orthorhombic (Pca2₁)": {"mean_static_permittivity": {"r²SCAN+rVV10": 20.3, "r²SCAN": 20.9, "PBEsol": 21.6, "LDA": 20.5}, "static_permittivity_normal_to_the_film": {"r²SCAN+rVV10": 21.3, "r²SCAN": 22.1, "PBEsol": 22.7, "LDA": 21.5}, "static_permittivity_11_22_33": {"r²SCAN+rVV10": [18.2, 21.4, 21.3], "r²SCAN": [18.7, 22.2, 21.9], "PBEsol": [19.3, 23.2, 22.3], "LDA": [18.4, 22.1, 21.1]}, "mean_optical_permittivity": {"r²SCAN+rVV10": 4.68, "r²SCAN": 4.65, "PBEsol": 5.07, "LDA": 5.1}, "e33_C_per_m2": {"r²SCAN+rVV10": -1.45, "r²SCAN": -1.28, "PBEsol": -1.37, "LDA": -1.55}, "e31_C_per_m2": {"r²SCAN+rVV10": -1.17, "r²SCAN": -1.37, "PBEsol": -1.15, "LDA": -0.93}, "e32_C_per_m2": {"r²SCAN+rVV10": -1.46, "r²SCAN": -1.43, "PBEsol": -1.4, "LDA": -1.39}, "e15_C_per_m2": {"r²SCAN+rVV10": -0.15, "r²SCAN": -0.2, "PBEsol": -0.15, "LDA": -0.09}, "e24_C_per_m2": {"r²SCAN+rVV10": 0.6, "r²SCAN": 0.59, "PBEsol": 0.64, "LDA": 0.67}, "d33f_pm_per_V": {"r²SCAN+rVV10": -2.41, "r²SCAN": -2.66, "PBEsol": -2.41, "LDA": -2.05}, "C11_C22_C33_GPa": {"r²SCAN+rVV10": [420, 407, 399], "r²SCAN": [402, 407, 404], "PBEsol": [399, 389, 383], "LDA": [433, 408, 396]}, "C23_C13_C12_GPa": {"r²SCAN+rVV10": [136, 132, 168], "r²SCAN": [136, 124, 158], "PBEsol": [133, 129, 162], "LDA": [142, 146, 181]}, "C44_C55_C66_GPa": {"r²SCAN+rVV10": [95, 95, 133], "r²SCAN": [94, 90, 129], "PBEsol": [88, 88, 125], "LDA": [93, 96, 134]}, "gap_eV": {"r²SCAN+rVV10": 4.06, "r²SCAN": 4.15, "PBEsol": 3.66, "LDA": 3.61, "HSE06": 5.23}, "lattice_constants_A": {"r²SCAN+rVV10": [5.212, 5.005, 5.047], "r²SCAN": [5.227, 5.018, 5.063], "PBEsol": [5.209, 5.006, 5.046], "LDA": [5.163, 4.966, 5.001]}, "what_explains_them_in_r²SCAN+rVV10": {"angles_deg": [89.2, 89.3, 89.3], "volume_per_cation_site_A3": 32.91, "density_g_per_cm3": 10.378, "by_element": {"Ca": {"coordination": 5.9, "bond_A": 2.283, "bader_charge_e": 1.57, "mean_born_charge_e": 2.56, "shift_against_O_pm_per_MV_per_cm": 0.78, "shift_against_O_pm_per_percent_of_strain": -1.89}, "Hf": {"coordination": 6.7, "bond_A": 2.122, "bader_charge_e": 2.73, "mean_born_charge_e": 5.17, "shift_against_O_pm_per_MV_per_cm": 0.69, "shift_against_O_pm_per_percent_of_strain": -1.04}, "O": {"coordination": 3.4, "bond_A": 2.123, "bader_charge_e": -1.37, "mean_born_charge_e": -2.59}}, "mean_stress_in_the_plane_GPa": -3.9, "anions'_mean_polar_shift_A": 0.283, "vacancies'_and_guest_anions'_sites": [{"what": "anion vacancy", "bonded_sites": ["Ca", "Hf", "Hf"], "nearest_dopant_A": 2.0}], "effective_polar_frequency_per_cm": 315, "ions'_part_of_the_permittivity_33": {"linear": 16.7, "between fields of ±1 MV/cm": 16.7}, "with_the_ions_clamped": {"e33_C_per_m2": 0.58, "C33_GPa": 455}, "ions'_part_of_e33_C_per_m2": {"linear": -2.03, "between strains of ±0.5%": -2.04}}}, "tetragonal (P4₂/nmc)": {"orientation": "It has its fourfold axis at about 55° to the film's normal.", "mean_static_permittivity": {"r²SCAN+rVV10": 31.7, "r²SCAN": 33.0, "PBEsol": 32.3, "LDA": 28.9}, "static_permittivity_normal_to_the_film": {"r²SCAN+rVV10": 37.2, "r²SCAN": 37.0, "PBEsol": 36.8, "LDA": 32.3}, "static_permittivity's_principal_values": {"r²SCAN+rVV10": [21.5, 31.8, 41.7], "r²SCAN": [20.1, 34.3, 44.5], "PBEsol": [22.7, 32.3, 41.9], "LDA": [22.7, 28.8, 35.2]}, "mean_optical_permittivity": {"r²SCAN+rVV10": 4.69, "r²SCAN": 4.65, "PBEsol": 5.09, "LDA": 5.12}, "gap_eV": {"r²SCAN+rVV10": 4.77, "r²SCAN": 4.79, "PBEsol": 4.22, "LDA": 4.19, "HSE06": 5.94}, "lattice_constants_A": {"r²SCAN+rVV10": [5.16, 5.063, 5.064], "r²SCAN": [5.185, 5.074, 5.084], "PBEsol": [5.158, 5.062, 5.062], "LDA": [5.104, 5.02, 5.018]}, "share_of_Hf_and_Zr_with_eight_bonds_of_those_that_vacancies_allow": {"r²SCAN+rVV10": 0.41, "r²SCAN": 0.33, "PBEsol": 0.37, "LDA": 0.44}, "what_explains_them_in_r²SCAN+rVV10": {"angles_deg": [88.4, 89.7, 89.2], "volume_per_cation_site_A3": 33.06, "density_g_per_cm3": 10.331, "by_element": {"Ca": {"coordination": 6.1, "bond_A": 2.344, "bader_charge_e": 1.59, "mean_born_charge_e": 2.55, "shift_against_O_pm_per_MV_per_cm": 1.86}, "Hf": {"coordination": 6.7, "bond_A": 2.133, "bader_charge_e": 2.73, "mean_born_charge_e": 5.21, "shift_against_O_pm_per_MV_per_cm": 1.44}, "O": {"coordination": 3.4, "bond_A": 2.136, "bader_charge_e": -1.37, "mean_born_charge_e": -2.6}}, "mean_stress_in_the_plane_GPa": -1.2, "anions'_mean_tetragonal_shift_along_a_b_c_A": [0.25, 0.03, 0.0], "vacancies'_and_guest_anions'_sites": [{"what": "anion vacancy", "bonded_sites": ["Ca", "Hf", "Hf", "Hf"], "nearest_dopant_A": 2.0}], "effective_polar_frequency_per_cm": 239, "ions'_part_of_the_permittivity_33": {"linear": 33.4, "between fields of ±1 MV/cm": 35.8}}}, "monoclinic (P2₁/c)": {"orientation": "It has its long axis (when stress-free) at about 55° to the film's normal, its twofold axis at about 55° to the film's normal and the normal within its acute angle.", "mean_static_permittivity": {"r²SCAN+rVV10": 21.8, "r²SCAN": 22.2, "PBEsol": 22.2, "LDA": 21.1}, "static_permittivity_normal_to_the_film": {"r²SCAN+rVV10": 19.7, "r²SCAN": 19.9, "PBEsol": 20.4, "LDA": 19.7}, "static_permittivity's_principal_values": {"r²SCAN+rVV10": [15.0, 20.7, 29.7], "r²SCAN": [15.0, 21.3, 30.3], "PBEsol": [15.7, 21.4, 29.5], "LDA": [15.3, 20.4, 27.6]}, "mean_optical_permittivity": {"r²SCAN+rVV10": 4.51, "r²SCAN": 4.48, "PBEsol": 4.88, "LDA": 4.91}, "gap_eV": {"r²SCAN+rVV10": 4.29, "r²SCAN": 4.37, "PBEsol": 3.88, "LDA": 3.82, "HSE06": 5.46}, "lattice_constants_A": {"r²SCAN+rVV10": [5.04, 5.15, 5.365], "r²SCAN": [5.053, 5.164, 5.387], "PBEsol": [5.042, 5.152, 5.367], "LDA": [4.999, 5.11, 5.311]}, "what_explains_them_in_r²SCAN+rVV10": {"angles_deg": [84.3, 87.7, 89.6], "volume_per_cation_site_A3": 34.61, "density_g_per_cm3": 9.866, "by_element": {"Ca": {"coordination": 5.7, "bond_A": 2.265, "bader_charge_e": 1.58, "mean_born_charge_e": 2.56, "shift_against_O_pm_per_MV_per_cm": 0.5}, "Hf": {"coordination": 6.3, "bond_A": 2.11, "bader_charge_e": 2.73, "mean_born_charge_e": 5.15, "shift_against_O_pm_per_MV_per_cm": 0.47}, "O": {"coordination": 3.2, "bond_A": 2.116, "bader_charge_e": -1.37, "mean_born_charge_e": -2.57}}, "mean_stress_in_the_plane_GPa": -0.3, "vacancies'_and_guest_anions'_sites": [{"what": "anion vacancy", "bonded_sites": ["Ca", "Hf", "Hf"], "nearest_dopant_A": 2.1}], "effective_polar_frequency_per_cm": 294, "ions'_part_of_the_permittivity_33": {"linear": 11.7, "between fields of ±1 MV/cm": 11.7}}}}, "changes": {"from": "HfO2 with Ca on 3.12% of the cation sites and compensating vacancies on 1.56% of the O sites, as a (111) film at 0% biaxial strain", "the polar phase's static permittivity normal to the film": {"r²SCAN+rVV10": 0.1, "r²SCAN": 0.2, "PBEsol": 0.1, "LDA": 0.1, "methods_agree_on_the_sign": "too close to tell"}, "the polar phase's e33, in C/m²": {"r²SCAN+rVV10": -0.15, "r²SCAN": -0.11, "PBEsol": -0.15, "LDA": -0.19, "methods_agree_on_the_sign": "yes"}, "the polar phase's d33 with its plane clamped, in pm/V": {"r²SCAN+rVV10": -0.53, "r²SCAN": -0.52, "PBEsol": -0.58, "LDA": -0.58, "methods_agree_on_the_sign": "yes"}, "the tetragonal phase's static permittivity normal to the film, with its fourfold axis at about 55° to the film's normal": {"r²SCAN+rVV10": 2.5, "r²SCAN": 2.3, "PBEsol": 0.5, "LDA": -4.1, "methods_agree_on_the_sign": "no", "note": "In at least one method the other case's tetragonal cell is far from its pure phase."}, "the monoclinic phase's static permittivity normal to the film, with its long axis (when stress-free) at about 55° to the film's normal, its twofold axis at about 55° to the film's normal and the normal within its acute angle": {"r²SCAN+rVV10": -0.5, "r²SCAN": -0.4, "PBEsol": -0.4, "LDA": -0.3, "methods_agree_on_the_sign": "yes", "note": "In at least one method the other case's monoclinic cell is far from its pure phase."}}, "r²SCAN+rVV10_structure_of_the_polar_phase": {"cell_A": [[10.424, 0.068, 0.068], [0.058, 10.01, 0.068], [0.058, 0.068, 10.093]], "fractional_positions": {"Ca": "0.9879 0.9931 0.9933", "Hf": "0.9822 0.9913 0.5014; 0.0146 0.7588 0.7528; 0.0146 0.7594 0.2498; 0.9845 0.4870 0.9977; 0.9819 0.4957 0.5034; 0.0148 0.2577 0.7466; 0.0111 0.2670 0.2691; 0.7668 0.9883 0.7486; 0.7680 0.9894 0.2471; 0.7361 0.7608 0.0018; 0.7330 0.7605 0.5000; 0.7654 0.4891 0.7512; 0.7653 0.4920 0.2480; 0.7319 0.2553 0.0003; 0.7297 0.2571 0.4997; 0.4820 0.9897 0.0009; 0.4817 0.9901 0.5007; 0.5173 0.7585 0.7512; 0.5165 0.7600 0.2518; 0.4890 0.4957 0.9985; 0.4836 0.4926 0.4982; 0.5179 0.2576 0.7489; 0.5164 0.2573 0.2505; 0.2629 0.9858 0.7539; 0.2631 0.9873 0.2528; 0.2321 0.7579 0.0005; 0.2312 0.7592 0.5007; 0.2658 0.4927 0.7463; 0.2660 0.4914 0.2465; 0.2514 0.2635 0.9898; 0.2354 0.2584 0.4982", "O": "0.8648 0.8483 0.8706; 0.8808 0.8513 0.6233; 0.8688 0.8560 0.3771; 0.8730 0.8406 0.1302; 0.9345 0.5829 0.8171; 0.8138 0.5892 0.5700; 0.9324 0.5872 0.3193; 0.8144 0.5820 0.0640; 0.8693 0.3484 0.8766; 0.8803 0.3539 0.6250; 0.8657 0.3562 0.3792; 0.8887 0.3492 0.1276; 0.9294 0.0881 0.7920; 0.8103 0.0846 0.5588; 0.9376 0.0877 0.3118; 0.8145 0.0949 0.0752; 0.6159 0.8954 0.8762; 0.6301 0.8947 0.6249; 0.6165 0.8949 0.3751; 0.6297 0.8977 0.1253; 0.6826 0.6587 0.8190; 0.5635 0.6613 0.5665; 0.6837 0.6602 0.3188; 0.5658 0.6616 0.0706; 0.6179 0.3945 0.8731; 0.6314 0.3951 0.6243; 0.6162 0.3950 0.3735; 0.6352 0.3932 0.1245; 0.6808 0.1581 0.8198; 0.5626 0.1594 0.5693; 0.6828 0.1606 0.3189; 0.5589 0.1608 0.0674; 0.3700 0.8529 0.8773; 0.3795 0.8535 0.6273; 0.3678 0.8527 0.3775; 0.3826 0.8542 0.1261; 0.4335 0.5891 0.8167; 0.3151 0.5886 0.5668; 0.4318 0.5871 0.3142; 0.3144 0.5836 0.0654; 0.3730 0.3579 0.8697; 0.3830 0.3529 0.6215; 0.3662 0.3545 0.3712; 0.3877 0.3558 0.1211; 0.4246 0.0938 0.8239; 0.3128 0.0890 0.5727; 0.4309 0.0884 0.3197; 0.3012 0.0877 0.0711; 0.1250 0.8832 0.8700; 0.1294 0.8968 0.6247; 0.1163 0.8942 0.3767; 0.1367 0.8858 0.1307; 0.1819 0.6547 0.8205; 0.0650 0.6607 0.5707; 0.1844 0.6588 0.3213; 0.0686 0.6481 0.0749; 0.1222 0.3922 0.8748; 0.1335 0.3936 0.6244; 0.1173 0.4003 0.3759; 0.1320 0.3607 0.1229; 0.1707 0.1507 0.8383; 0.0633 0.1654 0.5608; 0.1806 0.1602 0.3169"}}, "notes_on_the_results": {"doubts": ["In every method the tetragonal cell has distorted with the cell's own period, and only 33 to 44% of the Hf and Zr that could have eight bonds keep them. That can halve its permittivity.", "In every method the monoclinic cell lies 28 to 32% of the way from the pure phase to the tetragonal phase, so its permittivity can be far from an undistorted one's."]}, "run_times": ["one phase's search with PET-MAD, and its r²SCAN+rVV10 relaxations in our DFT code, 6 runs (95 atoms): 601 to 2,834 s each on 4 vCPUs (AMD EPYC).", "one phase's r²SCAN+rVV10 relaxations in our DFT code as a clamped film, with starts and steps from PET-MAD, 3 runs (95 atoms): 103 to 474 s each on 8 vCPUs (AMD EPYC).", "r²SCAN+rVV10 relaxations and responses to fields and strains, for 3 phases, in our DFT code (95 atoms): 3,617 s on 16 vCPUs (AMD EPYC).", "the phases relaxed again in r²SCAN, in our DFT code, with steps from PET-MAD (95 atoms): 290 s on 8 vCPUs (AMD EPYC).", "r²SCAN relaxations and responses to fields and strains, for 3 phases, in our DFT code (95 atoms): 1,641 s on 16 vCPUs (AMD EPYC).", "the phases relaxed again in PBEsol, in our DFT code, with steps from PET-MAD (95 atoms): 104 s on 8 vCPUs (AMD EPYC).", "PBEsol relaxations and responses to fields and strains, for 3 phases, in our DFT code (95 atoms): 1,328 s on 16 vCPUs (AMD EPYC).", "the phases relaxed again in LDA, in our DFT code, with steps from PET-MAD (95 atoms): 157 s on 8 vCPUs (AMD EPYC).", "LDA relaxations and responses to fields and strains, for 3 phases, in our DFT code (95 atoms): 1,761 s on 16 vCPUs (Intel Xeon).", "HSE06 single points in our DFT code, with a search for lower electronic states (95 atoms): 728 s on 16 vCPUs (AMD EPYC)."]}